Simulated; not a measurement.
{"formula": "TmRh3C", "space_group": "Pm-3m", "property": "Seebeck coefficient against doping and temperature", "of": {"carriers": "holes"}, "method": {"name": "Boltzmann equation at a constant relaxation time, on r²SCAN's bands with spin–orbit coupling", "program": "VASP 6.6.1 and BoltzTraP2 26.3.1", "known_error": "In our tests on six undoped semimetals at 300 K, it had the wrong sign in four, and missed the measured coefficients by 9 to 177 μV/K. In later tests with our DFT code on ScAs and WSi₂, whose bands overlap by over 1 eV, it had the right signs, and missed their small coefficients by up to 7 μV/K. Our only test on a doped crystal whose bands overlap by over 0.1 eV in r²SCAN was Cu₃SbSe₄, which is really a semiconductor, and there it missed measured coefficients by up to 340 μV/K."}, "notes": ["The bands are VASP's, with its own PAW files, since our DFT code can't give spin–orbit coupling with the PAW files that we made to hold 4f in the core. So their gap without the coupling can differ from the ground state's.", "Each mass is that of one parabolic band with as many holes and the same conductivity or Seebeck coefficient. Those are of the holes alone, and count the undoped crystal's own among them.", "While one sign of carrier conducts, the coefficient depends on how the relaxation time changes with energy, and not on its length. The second set of values has scattering in proportion to the density of states, which in doped crystals missed measurements by more, nearly always falling short, and sometimes had the wrong sign. Among undoped semimetals it had the measured sign in CoSi, NbP, NbAs, TaAs and ScAs, but on r²SCAN's bands not in Fe₂VAl.", "Doping only moves the Fermi level in the static crystal's bands, which is crude at 10²¹ per cm³. Phonon drag and polarons are left out, and whether the crystal can be so doped or so heated isn't calculated.", "The remaining notes are on the crystal's structure and ground state.", "Tm is calculated as trivalent, with its 4f electrons held in the core, so their moment and levels are left out. Its PAW file is pslibrary's, regenerated with an added f projector that was set by agreement with VASP."], "caution": "Some of these results are doubtful; see the notes after them.", "structure": {"cell": {"a": 4.122}, "sites": [["Tm", "1a", 0, 0, 0], ["Rh", "3c", 0, 0.5, 0.5], ["C", "1b", 0.5, 0.5, 0.5]], "relaxed_in": "r²SCAN", "starting_structure": "a calculated one from the Materials Project"}, "values": {"net_doping_per_cm3": [1e+18, 1e+19, 1e+20, 1e+21], "seebeck_coefficient_microvolt_per_K": {"300 K": [-11, -11, -9, 38], "600 K": [-8, -8, -4, 48], "900 K": [2, 2, 6, 49]}, "seebeck_coefficient_with_scattering_by_density_of_states_microvolt_per_K": {"300 K": [20, 21, 30, -84], "600 K": [36, 36, 37, -19], "900 K": [25, 25, 23, -5]}, "conductivity_over_relaxation_time_1e18_per_ohm_m_s": {"300 K": [61, 61, 59, 71], "600 K": [64, 64, 64, 72], "900 K": [72, 72, 72, 78]}, "undoped_seebeck_coefficient_microvolt_per_K": {"300 K": -11, "600 K": -8, "900 K": 1}, "undoped_seebeck_coefficient_with_scattering_by_density_of_states_microvolt_per_K": {"300 K": 20, "600 K": 36, "900 K": 25}, "undoped_conductivity_over_relaxation_time_1e18_per_ohm_m_s": {"300 K": 61, "600 K": 64, "900 K": 72}, "undoped_carriers_of_each_sign_per_cm3": {"300 K": 4.8e+20, "600 K": 5.3e+20, "900 K": 7e+20}, "fermi_level_below_the_valence_band_top_eV": {"300 K": [0.75, 0.75, 0.76, 0.92], "600 K": [0.75, 0.75, 0.77, 0.88], "900 K": [0.74, 0.74, 0.75, 0.84]}, "conductivity_mass_in_electron_masses": {"300 K": [0.29, 0.29, 0.3, 0.4], "600 K": [0.31, 0.32, 0.32, 0.46], "900 K": [0.39, 0.39, 0.4, 0.53]}, "seebeck_mass_in_electron_masses": {"300 K": [0.26, 0.26, 0.27, 1.3], "600 K": [0.39, 0.4, 0.43, 1.1], "900 K": [0.61, 0.62, 0.66, 1.2]}, "highest_power_factor_over_relaxation_time_1e10_W_per_m_K2_s": {"300 K": 10, "600 K": 16, "900 K": 19}, "doping_at_that_power_factor_per_cm3": {"300 K": 1e+21, "600 K": 1e+21, "900 K": 1e+21}, "seebeck_coefficient_at_that_power_factor_microvolt_per_K": {"300 K": 38, "600 K": 48, "900 K": 49}, "overlap_of_these_bands_eV": 0.85}, "ground_state": {"method": "r²SCAN", "program": "our DFT code", "energy_above_hull_meV_per_atom": 30, "magnetic_order_without_4f_moments": "none"}, "notes_on_the_results": {"notes": ["The undoped crystal's own electrons and holes change the coefficient by 10 μV/K or more up to 10²⁰ per cm³ at 300 K, up to 10²¹ at 600 K and up to 10²¹ at 900 K, and the second set's often at heavier doping and lower temperature too. Those values, of which some even have their sign reversed, hang on the overlap, and on giving electrons and holes the same relaxation time. r²SCAN can close a real gap. In our DFT code and without spin–orbit coupling, HSE06 gives these bands no gap.", "The bands have an overlap of 0.85 eV, against an overlap of 1.09 eV without spin–orbit coupling. A narrow gap or an overlap can change much with the method, and these results with it. The 4f electrons of Tm are held in the core. That leaves out their moments, which would scatter the carriers, and their levels, which may lie in the gap and trap them.", "Within 0.3 eV of their top, the valence bands have maxima at R (one valley). Valleys with a barrier of under 15 meV between them count as one.", "BoltzTraP2 interpolated the bands from 501 k-points that symmetry leaves distinct, and misses further points in and around the overlap by about 1 meV.", "If the real crystal has a gap, even HSE06 may leave it too narrow or closed, since the structure was relaxed without one, which can move the bonds that set it.", "The undoped values hang on the overlap, and the coefficient above all on the assumption that electrons and holes have the same relaxation time. At 300 and 600 K the two sets disagree even in its sign, so the bands alone don't settle it.", "The highest power factor is sought among the dopings of 10¹⁷ to 10²¹ per cm³ that give the coefficient the carriers' own sign, and leave the Fermi level within 0.5 eV of the overlap. At 300, 600 and 900 K it is still rising at one of those limits. At 300, 600 and 900 K its coefficient is under 100 μV/K in size, so the carriers' own conduction of heat would leave a poor thermoelectric."]}, "run_times": {"this_property": ["VASP, r²SCAN single point, 2 runs (5 atoms): 20 s (5×5×5 k-mesh, light settings) and 46 s (686 k-points) on 4 vCPUs (AMD EPYC).", "VASP, r²SCAN single point with band energies (5 atoms, 686 k-points, bands at 78 k-points): 2.0 min on 4 vCPUs (AMD EPYC).", "VASP, r²SCAN+SOC single point with band energies, 4 runs (5 atoms, 686 k-points): from 4.3 min (bands at 35 k-points) to 12 min (bands at 239 k-points) on 16 vCPUs (AMD EPYC), summing to 31 min.", "BoltzTraP2, band interpolation and Boltzmann transport (5 atoms, 9 bands, 501 irreducible k-points): 39 s on 4 vCPUs (AMD EPYC).", "BoltzTraP2, band interpolation and search for valleys (5 atoms, 9 bands, 501 irreducible k-points): 34 s on 4 vCPUs (AMD EPYC).", "Together these used 8.6 vCPU-hours."]}}